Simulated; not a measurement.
{"material": "Ti₅Ge₃ on InGaAs₂(001)", "family": "semiconductors under one contact", "design": {"semiconductor": "InGaAs2", "face": "(001)", "contact": "Ti5Ge3"}, "name": "Ti₅Ge₃ on InGaAs₂(001)", "semiconductor": "InGaAs2", "semiconductor_face": "(001)", "contact": "Ti5Ge3", "contact_structure": "Mn₅Si₃ type", "contact_space_group": "P6_3/mcm", "spin": "none, so any magnetic order is left out", "terminating_element": null, "segregated_element": null, "method": "Periodic cells of alternating semiconductor and contact, each with two interfaces and its own orientation of the contact, which takes the strain. The learned potential PET-MAD chose each cell's endings and arrangement. Our DFT code then relaxed all but the semiconductor's middle in r²SCAN (PAW, 480 eV). A barrier joins r²SCAN's Fermi level to the bulk's HSE06 band edges through the electrostatic potential in that middle, with spin–orbit coupling in the valence edge. It and the interface energy are means of the cell's two interfaces. The interface energy is against the bulk semiconductor and the strained contact, whose strain energy is the learned potential's, at the chemical potentials given, which are in the middle of any range that is left free, and against the pure element for any added atoms. That with no reservoir has each cell at the potentials that favour it least, of those that the two crystals allow with the difference between the two mixed elements held as given. A relaxation has settled once its forces are under 0.12 eV/Å and the next step promises under 0.03 eV, or once they are under 0.35 eV/Å and two steps have gained under 0.03 eV.", "check_against_measurements": {"summary": "The calculated electron barriers were compared with 84 published values, for cleanly laid metals and a few silicides on 16 semiconductors, and their difference between two semiconductors under one contact was 0.42 eV off (root mean square), or 0.38 eV without two partly finished cases. Diamond, SiC, GaN and ZnO were then set aside, as their barriers had been 0.6 to 1.2 eV off in separate checks of changing the contact, and on the other eleven it was 0.30 eV off, against 0.58 eV for predicting none, with barriers that were 0.16 eV too low on average, and nearly 0.4 eV on ZnS, ZnTe and CdTe. The difference between two contacts on one III–V crystal was worse than predicting none, and so was that between two nitrides or other such compounds on Si or Ge. On Ge, counting a later comparison, six of the seven contacts that were calculated under 0.35 eV measure 0.49 to 0.60. The ordered alloys, InAs, GaSb, AlSb, AlP, BP, BAs, BeTe, CdSe, the polar faces of CdS, compound contacts on any of these but Si and Ge, hole barriers, interface energies and the effect of changing the face are unchecked.", "properties": {"electron barrier": {"bar": "missed, with an error in a change of 0.42 eV, against a bar of 0.40 and 1.50 for predicting no change, once two partly finished cases are counted", "least_change_taken_as_resolved": "0.45 eV"}}, "failed": {"a barrier's change between two contacts on one III–V crystal": "an error in a change of 0.22 eV, against a bar of 0.40 and 0.17 for predicting no change", "a barrier's change between two nitrides or other such compounds on Si or Ge": "an error in a change of 0.36 eV, against a bar of 0.40 and 0.26 for predicting no change"}}, "notes": ["with one cell, the barrier is that of the arrangement found, and another search could give a different one", "arsenic's chemical potential is against its layers as r²SCAN relaxed them, which lie much further apart than in grey arsenic", "every interface is clean and at 0 K; the search lets the outer 3 to 4 Å of each crystal mix, which for a reactive metal can take up most or all of the contact, as that may be only 11 Å thick", "the search is short and can miss the lowest arrangement, and the barriers have no image lowering or band bending", "the k-mesh is shifted to leave out the zone's centre, so states at a band's very edge aren't sampled; a negative barrier means that the Fermi level lies in the band, and its size is rough", "VASP supplied the band edges' small steps from the k-mesh to the true extrema, and the spin–orbit shift", "the two mixed elements' chemical potentials differ as the energies of formation of InAs and GaAs do, or as nearly as the contact allows", "InGaAs₂ is an ordered crystal, which stands for the alloy with equal parts"], "caution": "Some of these results are doubtful; see the notes after them.", "electron_barrier_eV": 0.07, "hole_barrier_eV": 0.45, "hse06_band_gap_eV": 0.52, "interface_energy_J_per_m2": 0.23, "interface_energy_with_no_reservoir_J_per_m2": 0.91, "values_are": "means over the cells", "cells_without_a_result": 0, "barrier_standard_error_eV": 0.14, "barrier_standard_error_is": "from the 0.14 eV by which such a contact's cells usually scatter", "chemical_potentials_against_the_elements_eV": {"In": -0.36, "Ga": -0.49, "As": -0.36, "Ti": -0.61, "Ge": -1.01}, "cells": [{"contact_face": "(11-21)", "contact_strains_percent": [2.3, 0.5], "area_angstrom2": 86.3, "formula": "As45Ga20Ge24In20Ti49", "electron_barrier_eV": 0.07, "hole_barrier_eV": 0.45, "interface_energy_J_per_m2": 0.23, "k_mesh": [4, 4, 1], "largest_force_eV_per_angstrom": 0.076, "relaxation_settled": true, "thickest_mixed_layer_angstrom": 1.3, "contact_atoms": 73, "contact_atoms_over_3.6_angstrom_from_the_semiconductors": 41, "structure_from_the_learned_potential": {"lattice_angstrom": [[4.154, 8.308, 0.0], [-8.308, 4.154, 0.0], [-1.559, 3.606, 38.424]], "species": ["Ti", "Ti", "Ti", "Ti", "Ti", "Ti", "Ti", "Ge", "Ge", "Ge", "Ti", "Ti", "Ge", "Ge", "Ge", "Ti", "Ti", "Ti", "Ti", "Ti", "Ti", "Ti", "As", "Ti", "As", "As", "As", "In", "As", "Ti", "In", "In", "In", "In", "As", "As", "As", "As", "As", "Ga", "Ga", "Ga", "Ga", "Ga", "As", "As", "As", "As", "As", "In", "In", "In", "In", "In", "As", "As", "As", "As", "As", "Ga", "Ga", "Ga", "Ga", "Ga", "As", "As", "As", "As", "As", "In", "In", "In", "In", "In", "As", "As", "As", "As", "As", "Ga", "Ga", "Ga", "Ga", "Ga", "As", "As", "As", "As", "As", "In", "In", "In", "In", "In", "As", "As", "As", "As", "As", "Ga", "Ga", "Ga", "Ga", "Ga", "As", "As", "As", "As", "Ti", "As", "Ti", "Ti", "Ti", "Ti", "Ti", "Ti", "Ge", "Ge", "Ti", "Ge", "Ti", "Ti", "Ge", "Ge", "Ge", "Ti", "Ti", "Ti", "Ti", "Ti", "Ti", "Ti", "Ti", "Ge", "Ge", "Ge", "Ti", "Ti", "Ge", "Ge", "Ge", "Ti", "Ti", "Ti", "Ti", "Ti", "Ti", "Ti", "Ti", "Ge", "Ge", "Ge", "Ti", "Ti", "Ge", "Ge", "Ge", "Ti"], "cartesian_positions_angstrom": [[-7.335, 4.49, -16.241], [-4.242, 5.499, -16.25], [3.022, 6.187, -16.233], [-1.1, 4.815, -16.223], [-2.18, 9.636, -16.208], [-3.171, 2.36, -16.187], [0.272, 7.577, -15.408], [2.654, 8.631, -15.133], [-2.272, 6.978, -15.121], [1.161, 4.916, -14.828], [-0.438, 2.762, -14.725], [-4.561, 8.286, -14.739], [-6.151, 6.152, -14.678], [-3.498, 10.792, -14.296], [-2.814, 4.052, -14.292], [-5.304, 3.476, -14.07], [-1.875, 8.832, -13.343], [-0.847, 5.472, -13.22], [2.375, 6.482, -13.175], [0.274, 0.726, -13.188], [-2.571, 1.464, -13.112], [-3.848, 6.196, -13.088], [0.192, 7.673, -12.698], [1.781, 3.542, -12.54], [-4.141, 8.646, -12.182], [-0.645, 3.076, -12.146], [-5.821, 4.885, -11.838], [-0.542, 10.596, -11.353], [2.892, 8.222, -11.316], [-3.36, 11.009, -11.38], [-2.149, 6.047, -10.583], [1.96, 5.614, -10.245], [-6.224, 6.742, -9.843], [-2.034, 2.06, -9.899], [-4.028, 10.338, -8.877], [-0.136, 6.197, -8.76], [-0.208, 10.422, -8.671], [-3.994, 6.251, -8.63], [0.031, 2.053, -8.374], [-4.18, 4.189, -7.278], [-4.035, 8.37, -7.342], [-0.031, -0.175, -7.299], [-0.023, 4.226, -7.196], [-0.026, 8.257, -7.357], [-6.259, 4.14, -5.923], [2.142, 4.182, -5.952], [2.043, 8.285, -5.953], [-2.112, 4.155, -5.89], [-2.035, 8.319, -5.908], [-2.077, 10.385, -4.323], [-6.231, 6.231, -4.323], [2.077, 6.231, -4.323], [-2.077, 2.077, -4.323], [-2.077, 6.231, -4.323], [-4.154, 2.077, -2.726], [-4.154, 6.231, -2.726], [-4.154, 10.385, -2.726], [0.0, 2.077, -2.726], [0.0, 6.231, -2.726], [-4.154, 4.154, -1.363], [-4.154, 8.308, -1.363], [0.0, 0.0, -1.363], [0.0, 4.154, -1.363], [0.0, 8.308, -1.363], [-6.231, 4.154, 0.0], [2.077, 4.154, 0.0], [2.077, 8.308, 0.0], [-2.077, 4.154, 0.0], [-2.077, 8.308, 0.0], [-2.077, 10.385, 1.597], [-6.231, 6.231, 1.597], [2.077, 6.231, 1.597], [-2.077, 2.077, 1.597], [-2.077, 6.231, 1.597], [-4.154, 2.077, 3.195], [-4.154, 6.231, 3.195], [-4.154, 10.385, 3.195], [0.0, 2.077, 3.195], [0.0, 6.231, 3.195], [-4.154, 4.154, 4.557], [-4.154, 8.308, 4.557], [0.0, 0.0, 4.557], [0.0, 4.154, 4.557], [0.0, 8.308, 4.557], [-6.231, 4.204, 5.873], [2.065, 4.211, 5.96], [2.08, 8.285, 5.929], [-2.062, 4.154, 5.993], [-2.078, 8.204, 5.907], [-2.179, 10.368, 7.307], [-6.149, 6.257, 7.496], [-1.994, 2.022, 7.548], [1.98, 6.281, 7.623], [-2.057, 6.212, 7.667], [-0.132, 10.316, 8.87], [-4.129, 10.314, 9.042], [0.133, 2.021, 9.167], [-4.174, 6.334, 9.246], [-0.006, 6.367, 9.415], [-4.088, 4.055, 10.212], [-3.846, 12.299, 10.431], [0.129, 4.124, 10.587], [-0.828, 8.767, 10.656], [-3.776, 8.475, 10.675], [-2.093, 3.008, 11.251], [-5.828, 3.394, 11.929], [2.555, 7.554, 12.057], [-2.267, 5.983, 12.192], [0.151, 6.727, 12.244], [-6.764, 6.807, 12.586], [-2.368, 8.588, 12.886], [-2.802, 1.413, 12.994], [-5.671, 9.081, 13.04], [-4.616, 5.63, 13.16], [-0.652, 3.848, 13.167], [-7.823, 4.582, 13.211], [-3.746, 10.372, 14.328], [-3.042, 3.726, 14.377], [-5.405, 2.755, 14.419], [-0.345, 8.394, 14.524], [2.232, 7.612, 14.64], [-1.937, 6.25, 14.688], [0.647, 5.467, 14.684], [-4.242, 7.544, 14.938], [-0.896, 1.738, 14.987], [-6.789, 6.936, 15.314], [-7.547, 3.838, 16.144], [-5.466, 9.66, 16.157], [-1.185, 4.169, 16.174], [-4.36, 4.933, 16.173], [-2.263, 8.954, 16.205], [0.827, 9.983, 16.227], [0.137, 6.908, 16.938], [-2.354, 6.347, 17.277], [2.465, 7.952, 17.259], [1.03, 4.231, 17.599], [-0.599, 2.082, 17.648], [-4.693, 7.631, 17.627], [-6.331, 5.496, 17.733], [-2.913, 3.407, 18.086], [-3.636, 10.079, 18.076], [-5.441, 2.856, 18.322], [1.137, 9.083, 19.168], [-1.969, 8.049, 19.172], [-4.068, 5.583, 19.173], [-8.182, 4.212, 19.175], [2.198, 5.901, 19.184], [-0.91, 4.872, 19.19], [-6.807, 6.957, 19.985], [-1.016, 2.258, 20.268], [-4.459, 8.016, 20.263], [-5.933, 4.318, 20.617], [-3.38, 10.458, 20.689], [-3.349, 3.554, 20.698], [-0.8, 9.709, 20.761], [2.596, 7.597, 21.086], [-2.256, 5.985, 21.095], [0.09, 7.045, 21.375]]}, "structure_relaxed_in_r2scan": {"lattice_angstrom": [[4.154, 8.308, 0.0], [-8.308, 4.154, 0.0], [-1.572, 3.631, 38.417]], "species": ["Ti", "Ti", "Ti", "Ti", "Ti", "Ti", "Ti", "Ge", "Ge", "Ge", "Ti", "Ti", "Ge", "Ge", "Ge", "Ti", "Ti", "Ti", "Ti", "Ti", "Ti", "Ti", "As", "Ti", "As", "As", "As", "In", "As", "Ti", "In", "In", "In", "In", "As", "As", "As", "As", "As", "Ga", "Ga", "Ga", "Ga", "Ga", "As", "As", "As", "As", "As", "In", "In", "In", "In", "In", "As", "As", "As", "As", "As", "Ga", "Ga", "Ga", "Ga", "Ga", "As", "As", "As", "As", "As", "In", "In", "In", "In", "In", "As", "As", "As", "As", "As", "Ga", "Ga", "Ga", "Ga", "Ga", "As", "As", "As", "As", "As", "In", "In", "In", "In", "In", "As", "As", "As", "As", "As", "Ga", "Ga", "Ga", "Ga", "Ga", "As", "As", "As", "As", "Ti", "As", "Ti", "Ti", "Ti", "Ti", "Ti", "Ti", "Ge", "Ge", "Ti", "Ge", "Ti", "Ti", "Ge", "Ge", "Ge", "Ti", "Ti", "Ti", "Ti", "Ti", "Ti", "Ti", "Ti", "Ge", "Ge", "Ge", "Ti", "Ti", "Ge", "Ge", "Ge", "Ti", "Ti", "Ti", "Ti", "Ti", "Ti", "Ti", "Ti", "Ge", "Ge", "Ge", "Ti", "Ti", "Ge", "Ge", "Ge", "Ti"], "cartesian_positions_angstrom": [[-7.331, 4.483, -16.225], [-4.223, 5.505, -16.235], [3.024, 6.179, -16.219], [-1.101, 4.814, -16.215], [-2.177, 9.613, -16.201], [-3.191, 2.359, -16.18], [0.291, 7.578, -15.419], [2.657, 8.625, -15.115], [-2.25, 6.986, -15.093], [1.163, 4.906, -14.815], [-0.431, 2.759, -14.712], [-4.562, 8.295, -14.714], [-6.145, 6.153, -14.673], [-3.487, 10.81, -14.298], [-2.795, 4.048, -14.292], [-5.29, 3.514, -14.052], [-1.844, 8.904, -13.365], [-0.855, 5.491, -13.204], [2.408, 6.458, -13.156], [0.282, 0.74, -13.142], [-2.605, 1.493, -13.094], [-3.822, 6.182, -13.076], [0.204, 7.688, -12.727], [1.793, 3.515, -12.507], [-4.131, 8.598, -12.153], [-0.655, 3.075, -12.134], [-5.803, 4.89, -11.852], [-0.635, 10.538, -11.303], [2.863, 8.22, -11.334], [-3.405, 10.949, -11.448], [-2.146, 6.066, -10.568], [1.961, 5.6, -10.271], [-6.228, 6.74, -9.833], [-2.038, 2.076, -9.919], [-4.026, 10.356, -8.879], [-0.122, 6.192, -8.75], [-0.177, 10.42, -8.647], [-3.997, 6.248, -8.609], [0.02, 2.053, -8.369], [-4.179, 4.193, -7.265], [-4.028, 8.386, -7.352], [-0.043, -0.181, -7.308], [-0.026, 4.226, -7.19], [-0.008, 8.252, -7.349], [-6.265, 4.141, -5.926], [2.148, 4.179, -5.955], [2.044, 8.287, -5.942], [-2.114, 4.155, -5.886], [-2.031, 8.318, -5.913], [-2.077, 10.385, -4.323], [-6.231, 6.231, -4.323], [2.077, 6.231, -4.323], [-2.077, 2.077, -4.323], [-2.077, 6.231, -4.323], [-4.154, 2.077, -2.726], [-4.154, 6.231, -2.726], [-4.154, 10.385, -2.726], [0.0, 2.077, -2.726], [0.0, 6.231, -2.726], [-4.154, 4.154, -1.363], [-4.154, 8.308, -1.363], [0.0, 0.0, -1.363], [0.0, 4.154, -1.363], [0.0, 8.308, -1.363], [-6.231, 4.154, 0.0], [2.077, 4.154, 0.0], [2.077, 8.308, 0.0], [-2.077, 4.154, 0.0], [-2.077, 8.308, 0.0], [-2.077, 10.385, 1.597], [-6.231, 6.231, 1.597], [2.077, 6.231, 1.597], [-2.077, 2.077, 1.597], [-2.077, 6.231, 1.597], [-4.154, 2.077, 3.195], [-4.154, 6.231, 3.195], [-4.154, 10.385, 3.195], [0.0, 2.077, 3.195], [0.0, 6.231, 3.195], [-4.154, 4.154, 4.557], [-4.154, 8.308, 4.557], [0.0, 0.0, 4.557], [0.0, 4.154, 4.557], [0.0, 8.308, 4.557], [-6.233, 4.202, 5.872], [2.065, 4.215, 5.95], [2.083, 8.281, 5.916], [-2.062, 4.15, 5.97], [-2.084, 8.22, 5.895], [-2.17, 10.373, 7.331], [-6.172, 6.261, 7.492], [-1.984, 2.022, 7.531], [1.995, 6.283, 7.621], [-2.084, 6.212, 7.628], [-0.1, 10.324, 8.868], [-4.13, 10.353, 9.058], [0.117, 2.055, 9.18], [-4.178, 6.336, 9.21], [-0.038, 6.394, 9.337], [-4.083, 4.074, 10.215], [-3.814, 12.341, 10.464], [0.074, 4.217, 10.6], [-0.746, 8.712, 10.624], [-3.719, 8.445, 10.647], [-2.103, 2.977, 11.267], [-5.779, 3.364, 11.949], [2.534, 7.549, 12.055], [-2.287, 6.034, 12.164], [0.139, 6.703, 12.308], [-6.742, 6.756, 12.602], [-2.311, 8.647, 12.839], [-2.813, 1.388, 13.015], [-5.707, 9.067, 13.04], [-4.588, 5.575, 13.207], [-0.634, 3.825, 13.174], [-7.802, 4.54, 13.218], [-3.752, 10.346, 14.315], [-3.043, 3.697, 14.372], [-5.414, 2.719, 14.443], [-0.354, 8.37, 14.551], [2.216, 7.596, 14.631], [-1.954, 6.23, 14.67], [0.632, 5.451, 14.707], [-4.256, 7.546, 14.935], [-0.889, 1.734, 14.978], [-6.788, 6.913, 15.312], [-7.549, 3.83, 16.141], [-5.472, 9.654, 16.156], [-1.196, 4.155, 16.174], [-4.366, 4.91, 16.176], [-2.27, 8.925, 16.214], [0.832, 9.972, 16.217], [0.131, 6.896, 16.942], [-2.358, 6.337, 17.28], [2.457, 7.946, 17.26], [1.023, 4.226, 17.608], [-0.595, 2.078, 17.647], [-4.699, 7.622, 17.631], [-6.334, 5.486, 17.714], [-2.921, 3.39, 18.089], [-3.64, 10.078, 18.074], [-5.448, 2.852, 18.328], [1.146, 9.07, 19.187], [-1.986, 8.042, 19.179], [-4.079, 5.584, 19.176], [-8.19, 4.213, 19.171], [2.196, 5.915, 19.178], [-0.935, 4.876, 19.181], [-6.81, 6.951, 19.965], [-1.018, 2.271, 20.275], [-4.475, 8.027, 20.265], [-5.942, 4.327, 20.627], [-3.387, 10.47, 20.69], [-3.363, 3.564, 20.7], [-0.806, 9.707, 20.76], [2.588, 7.606, 21.093], [-2.267, 5.998, 21.097], [0.083, 7.053, 21.392]]}}], "notes_on_the_results": {"notes": ["in cell 1 the two interfaces together are rich in the semiconductor's anions, as the search could choose among a face's endings and add atoms; a real contact with fewer to draw on could have another barrier", "at electron barriers under 0.17 eV the Fermi level is inside r²SCAN's own conduction band, whose electrons may hold the barrier up", "the search could add or remove atoms at the chemical potentials given, as if from a reservoir, and the interface energy includes what that gained; had the two crystals been their only source, with pure elements left over or the alloy's proportions shifted, the same cells would give 0.91 J/m², or less if those elements reacted in turn", "along (001) this ordered alloy is a stack of pure planes, and the search tried only three of each face's four endings, so which parent compound's layer meets the contact, and a surplus of up to a plane, may come from that limit or from only a slight preference", "the calculated gap is 0.2 to 0.4 eV narrower than the measured one"]}, "run_times": ["structure search with the learned potential PET-MAD (158 atoms): 791 s on 16 vCPUs (AMD EPYC).", "r²SCAN relaxation in our DFT code (158 atoms): 340 s on 16 vCPUs (AMD EPYC).", "r²SCAN single point in our DFT code (158 atoms): 1,159 s on 60 vCPUs (Intel Xeon)."]}